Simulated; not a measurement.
{"series": "Metals at charge +1 in amorphous ZrSiO₄", "what_changes": "the metal", "about": "These values are gathered from the members' own records, and the series may have further members that aren't given here. A pair of members is compared in the methods that have both. The methods disagree on it if two put it in opposite orders, each by more than any stated margin, and it's otherwise too close to tell if one is within that margin. Signs are counted likewise. A percentage is null where the mean size is within the margin. Agreement between methods doesn't show that they're right.", "quantities": [{"quantity": "the barrier to moving 10 Å from the lowest site, in eV", "methods_and_checks": ["Plane-wave PAW DFT, at Γ, as means over one to four periodic amorphous cells. The cells were quenched by a learned potential, or built by bond switching with an assumed chemistry and annealed by one, and then relaxed by DFT. r²SCAN found the structures. The other methods are single points at its lowest sites and its one or two highest tops, and may themselves prefer others. DD-PBE0 is PBE0 with 1/ε∞ of exact exchange. The guest is one added atom, and a charge is the whole cell's. The barriers missed their check, as singly charged ions' barriers in SiO₂ and As₂Se₃ were about a quarter too low, and most other films and charges are unchecked. Cells scatter by about 20%, and barriers over 2.8 eV are usually too high, as lower chains are missed."], "members": [{"member": "Li", "r²SCAN": 1.05, "r²SCAN+rVV10": 1.05, "PBEsol": 0.97, "HSE06": 1.03, "DD-PBE0": 1.03}, {"member": "Na", "r²SCAN": 1.65, "r²SCAN+rVV10": 1.65, "PBEsol": 1.55, "HSE06": 1.62, "DD-PBE0": 1.59}, {"member": "Al", "note": "Some have doubts on their state or path.", "r²SCAN": 3.68, "r²SCAN+rVV10": 3.64, "PBEsol": 3.49, "HSE06": 3.9, "DD-PBE0": 3.98}, {"member": "K", "r²SCAN": 3.04, "r²SCAN+rVV10": 3.03, "PBEsol": 2.74, "HSE06": 2.98, "DD-PBE0": 2.97}, {"member": "Cu", "r²SCAN": 1.33, "r²SCAN+rVV10": 1.33, "PBEsol": 1.32, "HSE06": 1.29, "DD-PBE0": 1.3}, {"member": "Rb", "r²SCAN+rVV10": 3.51, "PBEsol": 3.15, "HSE06": 3.41}, {"member": "Ru", "note": "Some have doubts on their state or path.", "r²SCAN": 1.66, "r²SCAN+rVV10": 1.67, "PBEsol": 1.96, "HSE06": 1.71, "DD-PBE0": 1.73}, {"member": "Rh", "note": "Some have doubts on their state or path.", "r²SCAN": 1.89, "r²SCAN+rVV10": 1.89, "PBEsol": 1.96, "HSE06": 1.88, "DD-PBE0": 1.87}, {"member": "Pd", "r²SCAN": 1.46, "r²SCAN+rVV10": 1.45, "PBEsol": 1.13, "HSE06": 1.51, "DD-PBE0": 1.55}, {"member": "Ag", "r²SCAN": 1.62, "r²SCAN+rVV10": 1.6, "PBEsol": 1.33, "HSE06": 1.66, "DD-PBE0": 1.67}, {"member": "In", "r²SCAN": 2.8, "r²SCAN+rVV10": 2.79, "PBEsol": 2.44, "HSE06": 2.74, "DD-PBE0": 2.74}, {"member": "Cs", "r²SCAN": 4.12, "r²SCAN+rVV10": 4.1, "PBEsol": 3.62, "HSE06": 4.01, "DD-PBE0": 4.02}, {"member": "Ir", "r²SCAN": 2.44, "r²SCAN+rVV10": 2.45, "PBEsol": 2.66, "HSE06": 2.45, "DD-PBE0": 2.48}, {"member": "Au", "r²SCAN": 2.06, "r²SCAN+rVV10": 2.03, "HSE06": 2.15, "DD-PBE0": 2.16}, {"member": "Tl", "r²SCAN": 3.18, "r²SCAN+rVV10": 3.14, "PBEsol": 2.74, "HSE06": 3.22, "DD-PBE0": 3.25}]}]}